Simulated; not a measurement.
{"material": "amorphous Zr₅₀Si₃₁Ti₁₉", "nominal_atomic_percent": {"Si": 31.0, "Ti": 19.0, "Zr": 50.0}, "how_its_cells_were_made": "The learned potential PET-MAD-S 1.6 cooled 6 melts of about 100 atoms (starting temperature 2400 to 2700 K) at 26 to 29 K/ps, with its pressure corrected to DFT's, to 45% of their starting temperature, and then to 300 K in a few ps. VASP, in r²SCAN at one k-point, without spin, then relaxed each glass's atoms and volume at 0 K. So fast a quench leaves more disorder than a real glass has, and the composition may really crystallise or unmix.", "cell": "Number 3 of 6. One cell's values scatter about the glass's.", "atoms_in_the_cell": {"Si": 31, "Ti": 19, "Zr": 50}, "structure": {"method": "A learned potential's quench, relaxed in r²SCAN by VASP.", "cubic_cell_side_angstrom": 12.425, "positions_angstrom": {"Si": [[3.09, 1.34, 3.12], [8.49, 10.46, 5.94], [0.89, 10.49, 3.15], [5.69, 9.05, 8.27], [0.39, 6.9, 1.41], [2.46, 8.39, 3.79], [0.12, 9.49, 8.19], [11.69, 12.4, 2.4], [0.39, 0.32, 10.84], [10.78, 3.82, 1.5], [9.17, 2.24, 10.56], [12.38, 2.94, 4.84], [0.43, 4.74, 10.1], [7.36, 1.0, 2.99], [5.13, 6.27, 1.52], [5.84, 0.3, 7.34], [7.48, 10.64, 11.54], [1.0, 2.28, 6.96], [3.96, 10.76, 0.83], [4.56, 1.57, 10.5], [10.01, 3.72, 5.32], [9.24, 0.9, 8.41], [9.33, 9.04, 2.35], [9.4, 6.63, 11.02], [5.5, 6.21, 10.99], [3.23, 11.48, 6.19], [9.9, 7.22, 3.98], [6.66, 7.91, 5.22], [3.91, 5.39, 6.81], [2.87, 3.71, 0.9], [2.22, 8.44, 10.7]], "Ti": [[5.88, 10.5, 6.16], [8.58, 5.87, 5.71], [10.46, 4.33, 11.25], [7.41, 5.9, 0.28], [6.22, 11.59, 1.31], [5.25, 3.91, 12.2], [0.46, 4.63, 0.33], [6.83, 1.75, 9.08], [2.1, 4.22, 8.25], [9.53, 6.2, 8.42], [5.45, 11.62, 9.74], [10.2, 8.71, 9.31], [7.56, 3.18, 4.55], [7.47, 7.03, 2.92], [12.28, 8.13, 3.54], [9.61, 9.07, 11.93], [8.29, 8.36, 7.31], [8.92, 4.77, 3.16], [4.99, 8.34, 3.17]], "Zr": [[7.57, 4.47, 10.36], [5.34, 5.6, 4.5], [7.19, 10.47, 3.64], [12.07, 7.15, 11.26], [2.99, 9.95, 8.5], [0.12, 10.1, 10.72], [8.77, 3.51, 7.76], [10.14, 6.57, 1.25], [0.82, 2.55, 2.28], [11.89, 5.24, 3.63], [11.13, 7.84, 6.37], [11.66, 9.8, 1.12], [10.97, 1.34, 6.41], [0.9, 12.15, 8.12], [3.46, 1.35, 7.98], [5.67, 3.13, 6.61], [3.61, 10.92, 3.53], [4.61, 4.07, 9.33], [2.04, 2.51, 11.06], [11.13, 1.5, 0.14], [1.11, 9.74, 5.77], [8.21, 3.01, 0.96], [7.75, 10.97, 8.63], [7.37, 8.03, 10.09], [11.68, 2.28, 9.28], [1.54, 12.16, 1.03], [10.69, 10.67, 4.31], [3.95, 7.09, 8.98], [6.9, 8.72, 0.98], [4.07, 8.29, 6.06], [2.7, 3.5, 5.01], [5.13, 0.81, 4.72], [2.58, 5.86, 2.64], [1.06, 7.08, 8.53], [7.04, 0.9, 11.68], [8.05, 0.62, 5.88], [9.08, 11.72, 1.38], [4.22, 1.13, 0.75], [1.13, 0.42, 4.72], [5.21, 3.43, 2.55], [2.16, 8.9, 1.03], [11.87, 4.65, 7.13], [6.47, 6.12, 7.61], [1.62, 6.44, 5.62], [10.0, 11.88, 10.63], [2.94, 11.68, 10.86], [10.13, 1.86, 3.38], [2.76, 5.88, 11.55], [4.81, 9.08, 11.26], [10.52, 11.02, 7.54]]}}, "density": {"method": "The volume that VASP's r²SCAN gave after the learned potential's quench.", "known_error": "Against 31 measured amorphous metals it was 3% high on average, and its root-mean-square error in a change was 9%.", "g_per_cm3": 5.49}, "resistivity": {"method": "Calculated by the Kubo–Greenwood formula, in r²SCAN without spin, by our plane-wave PAW DFT code, at 500 eV on a shifted 3×3×3 mesh. The formula's delta function is broadened to a half-width of 0.1 eV at 1/e of its height. The conductivity is averaged over the axes. The structure is VASP's relaxed one, with no thermal motion, so the temperature enters only by the Fermi function. Spin–orbit coupling, localisation beyond the cell, and a real sample's impurities, voids and surfaces are left out.", "known_error": "It narrowly missed our bar on 93 measured amorphous metals with under 40% of Mn, Fe and Co. It was about 10% low on average, and the root-mean-square error of the logarithm was 26% (32% among films), against 53% for one constant. By a split made afterwards, the 71 that are based on transition metals give 21% against 28%, with 83% of clearly different pairs in the right order, where our bar is 85%. All ten that measure over 300 µΩ cm came out at 0.4 to 0.7 of that. Only one of the 93 held nitrogen, and none was a boride or phosphide of an early transition metal.", "at_300_k_microohm_cm": 208.0, "at_other_broadenings_microohm_cm": {"0.05 eV": 202.0, "0.2 eV": 210.0, "0.4 eV": 199.0}, "notes_on_the_results": {"cautions": ["The ten checked alloys that were calculated at over 200 µΩ cm came out at 0.5 to 1.4 of their measured values, and mostly too low."]}}, "density_of_states": {"method": "Our sums over the same levels, in r²SCAN without spin, by our plane-wave PAW DFT code, each broadened by exp(−x²/s²) with s = 0.15 eV, and counting both spins.", "known_error": "It wasn't checked against measurements. A measured Sommerfeld coefficient is larger than the bare one, by the electrons' coupling to vibrations and spins.", "at_the_fermi_level_per_ev_and_atom": 0.82}, "run_times": ["r²SCAN ground state and Kubo–Greenwood sums in our DFT code (100 atoms): 199 s on 16 vCPUs (AMD EPYC)."]}